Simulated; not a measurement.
{"formula": "LaNCl3", "space_group": "P-1", "property": "electric field gradients and quadrupole couplings", "method": {"name": "r²SCAN+rVV10", "program": "dft", "known_error": "In our tests on 74 crystals, 83 quadrupole couplings of various elements lay typically 10% from the measured ones, and within 25% four times in five, though small ones can be far off."}, "notes": ["The gradients are for atoms at rest. Vzz is the tensor's principal value of largest size. A coupling is the size of eQVzz/h, for the isotope's tabulated quadrupole moment Q (Stone, IAEA, INDC(NDS)-0833, 2021). A site's number counts its element's sites in the structure's order.", "The remaining notes are on the crystal's structure and ground state.", "The gap of a halide in r²SCAN+rVV10 is typically 25 to 35% too narrow, by our tests."], "caution": "The crystal's structure or ground state is in some doubt; see the notes after the results.", "structure": {"cell": {"a": 4.407, "b": 8.58, "c": 8.568, "alpha": 69.79, "beta": 76.61, "gamma": 74.9}, "sites": [["La", "2i", 0.1524, 0.2637, 0.4235], ["N", "2i", 0.1289, -0.0225, -0.0049], ["Cl", "2i", -0.026, 0.3816, 0.703], ["Cl", "2i", 0.3434, 0.9282, 0.3698], ["Cl", "2i", 0.2758, 0.6858, 0.7928]], "relaxed_in": "r²SCAN+rVV10", "starting_structure": "a calculated one from the Alexandria database"}, "values": {"sites": {"La": {"Vzz_1e21_V_per_m2": -1.52, "asymmetry": 0.49, "isotope": "139La", "quadrupole_coupling_size_MHz": 7.55, "highest_NQR_line_MHz": 1.58}, "N": {"Vzz_1e21_V_per_m2": -11.5, "asymmetry": 0.01, "isotope": "14N", "quadrupole_coupling_size_MHz": 5.69, "highest_NQR_line_MHz": 4.29}, "Cl1": {"Vzz_1e21_V_per_m2": 3.48, "asymmetry": 0.49, "Vzz_axis": "at 34° to its shortest bond (to La)", "isotope": "35Cl", "quadrupole_coupling_size_MHz": 6.88, "highest_NQR_line_MHz": 3.58}, "Cl2": {"Vzz_1e21_V_per_m2": -3.99, "asymmetry": 0.28, "Vzz_axis": "at 59° to its shortest bond (to La)", "isotope": "35Cl", "quadrupole_coupling_size_MHz": 7.89, "highest_NQR_line_MHz": 3.99}, "Cl3": {"Vzz_1e21_V_per_m2": -4.73, "asymmetry": 0.44, "Vzz_axis": "at 87° to its shortest bond (to La)", "isotope": "35Cl", "quadrupole_coupling_size_MHz": 9.34, "highest_NQR_line_MHz": 4.82}}}, "ground_state": {"method": "r²SCAN+rVV10", "program": "dft", "energy_above_hull_meV_per_atom": 105, "magnetic_order": "none"}, "notes_on_the_results": {"notes": ["By Löwdin's projections, Cl1's p orbital along the axis of Vzz holds 1.74 electrons, and the two across it 1.84 each on average; Cl2's p orbital along the axis of Vzz holds 1.85 electrons, and the two across it 1.79 each on average; Cl3's p orbital along the axis of Vzz holds 1.87 electrons, and the two across it 1.78 each on average. These counts move charge from anions to cations, so they compare only between sites with like neighbours, and to about 0.03 electron. In our tests an imbalance of under 0.2 electron followed the gradient poorly.", "The remaining notes are on the crystal's structure and ground state.", "The crystal's relaxation moved far from the starting structure."]}, "run_times": {"this_property": ["r²SCAN+rVV10 single point with electric field gradients (10 atoms, 140 k-points): 11 s on 16 vCPUs (Intel Xeon).", "r²SCAN+rVV10 single point (10 atoms, 140 k-points): 13 s on 16 vCPUs (Intel Xeon).", "Together these used 6.4 vCPU-minutes."]}}